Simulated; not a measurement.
{"formula": "Sc2Rh5B2As", "space_group": "P4/mbm", "property": "optical response and colour of a metal", "method": {"name": "r²SCAN", "program": "dft", "known_error": "In our tests on 21 metals, its reflectance near 633 nm missed the measured one by 4 percentage points in the median, but by 19 to 28 in copper, TiN and AuAl₂, and in an earlier test by 38 in VN."}, "notes": ["The spectrum is that of independent particles, without local fields or spin–orbit coupling. The free electrons' damping isn't calculated, but taken as 0.1 eV. The transitions between bands are smeared by 0.1 eV, and their lifetimes, which would smooth peaks and dips, are left out.", "A reflectance is a flat surface's at normal incidence, and the colour is that of its mirror reflection in daylight. They and ε are means over polarisations. The film is free-standing and has that mean ε, and the sunlight is AM1.5G. The sphere is far smaller than the wavelength, and a value for a range is a mean over photon energy.", "The lowest plasmon is taken as the first energy at which ε₁ rises through zero with an ε₂ under 2, or under 5 if that zero is sharp. The strongest peak of energy loss can lie far higher. Over 8 eV ε₁ often grazes zero, so the plasmon can be many eV wide, and another zero could have counted. Its energy hasn't been tested against measurement."], "values": {"unscreened_plasma_energy_of_free_electrons_eV": 3.68, "least_unscreened_plasma_energy_over_polarisations_eV": 1.96, "polarisation_of_plasmon_and_onset": "along c", "lowest_plasmon_eV": 16.04, "interband_onset_eV": null, "reflectance_percent": {"450 nm": 48, "550 nm": 51, "633 nm": 51, "650 nm": 51}, "permittivity_at_633_nm": {"ε1": 7.3, "ε2": 21}, "interband_ε2": {"0.5 eV": 32, "0.75 eV": 33, "1 eV": 25, "1.25 eV": 23, "1.5 eV": 23, "2 eV": 21, "3 eV": 16, "5 eV": 13}, "colour_CIELAB": {"L*": 76, "a*": -1, "b*": 2, "C*": 3}, "sunlight_absorbed_by_an_opaque_piece_percent": 46, "daylight_through_a_10_nm_film_percent": 22, "width_of_hyperbolic_range_eV": 0.0, "absorption_of_a_small_sphere_in_water_um2_per_um3": {"400 to 700 nm": 12, "700 to 1350 nm": 4.8}, "mean_interband_ε2_from_800_to_2500_nm": 27}, "structure": {"cell": {"a": 9.124, "c": 3.184}, "sites": [["Sc", "4g", 0.174, 0.674, 0], ["Rh", "2c", 0, 0.5, 0.5], ["Rh", "8j", 0.0724, 0.2161, 0.5], ["B", "4g", 0.3764, 0.8764, 0], ["As", "2a", 0, 0, 0]], "relaxed_in": "r²SCAN", "starting_structure": "a calculated one from the Alexandria database"}, "ground_state": {"method": "r²SCAN", "program": "dft", "energy_above_hull_meV_per_atom": 0, "magnetic_order": "none"}, "notes_on_the_results": {"notes": ["The free electrons' plasma energy is 3.68 eV (2.0 across c and 5.7 along c). The plasmon is given for light polarised along c, where the crystal conducts best. That polarisation's ε₁ first rises through zero at 1.52 eV, but with an ε₂ of 19 that is too damped to count as a plasmon. The lowest zero that is sharp, or has little loss, is the plasmon at 16.04 eV.", "For light polarised along c, the ε₂ of the transitions between bands is already over 1 at 0.3 eV, the lowest energy that is looked at, so no onset is given. A clear window, in which it stays under 1 just above the plasmon, is looked for only where the plasmon lies under 5 eV.", "The absorption of a small sphere of it in water has no strong, clear peak between 0.5 and 5 eV, but rises to 37 μm² per μm³ by 5 eV. The sphere's plasmon needs ε₁ near −3.5 and a small ε₂.", "From 0.3 eV, the lowest energy that is looked at, to 1.51 eV, ε₁ is negative for one polarisation and positive for another, and that is the widest of several such stretches. But to count as hyperbolic it has to be larger in size than ε₂ in both, and no such range is 0.05 eV wide. Within that stretch it comes nearest at 0.50 eV, where ε is 26 + 38i across c and −108 + 53i along c."]}, "run_times": {"this_property": ["r²SCAN single point with independent-particle optics (20 atoms, 224 k-points, 112-point k-mesh for the optics, 286 bands, k·p interpolation between the k-points): 4.1 min on 4 vCPUs (AMD EPYC)."]}}